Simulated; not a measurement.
{"formula": "Y5Mg4Ru4", "space_group": "I4/m", "property": "Mössbauer parameters", "of": {"nucleus": "99Ru"}, "method": {"name": "r²SCAN", "program": "dft", "known_error": "In our tests its isomer shifts missed 11 measured ones by 0.06 mm/s on average, of a range of 1.9."}, "notes": ["The parameters are for atoms at rest. Velocities are for the γ ray of 89.4 keV. The coupling is eQVzz, for the excited level's tabulated quadrupole moment Q of +231 mb (Stone, IAEA, INDC(NDS)-0833, 2021).", "The isomer shift is against Ru metal, from the density at the nucleus by a straight line that is fitted to the measured shifts of 11 sites. Four of those are complex ions, which we calculated in salts of our own choice. We haven't compared this nucleus's calculated couplings with measured ones.", "Where the asymmetry is near 1, the signs and Vzz's axis say little."], "values": {"sites": {"Ru": {"isomer_shift_mm_per_s": -0.03, "quadrupole_coupling_mm_per_s": -0.08, "Vzz_1e21_V_per_m2": -1.03, "asymmetry": 0.87, "Vzz_axis": "at right angles to c (towards a neighbouring Mg)"}}}, "structure": {"cell": {"a": 11.552, "c": 4.152}, "sites": [["Y", "2a", 0, 0, 0], ["Y", "8h", 0.2952, 0.3695, 0], ["Mg", "8h", 0.1107, 0.5834, 0], ["Ru", "8h", 0.0578, 0.2374, 0]], "relaxed_in": "r²SCAN", "starting_structure": "a calculated one from the Alexandria database"}, "ground_state": {"method": "r²SCAN", "program": "dft", "energy_above_hull_meV_per_atom": 45, "magnetic_order": "none"}, "notes_on_the_results": {"notes": ["By Löwdin's projections, Ru's d orbitals hold 7.87 electrons, and dxy + dx²−y² − (dxz + dyz)/2 − dz² is −0.02, with z along the axis of Vzz. These counts move charge from anions to cations, so they compare only between sites with like neighbours, and to about 0.03 electron. A positive imbalance makes Vzz more positive, but uneven p orbitals, which aren't counted, often outweigh it."]}, "run_times": {"this_property": ["r²SCAN single point with electric field gradients, 2 runs (13 atoms): 9 s (324 k-points) and 12 s (640 k-points) on 16 vCPUs (AMD EPYC).", "r²SCAN single point (13 atoms, 324 k-points): 12 s on 16 vCPUs (AMD EPYC).", "Together these used 8.8 vCPU-minutes."]}}